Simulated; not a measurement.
{"formula": "Sc3Si", "space_group": "P4_2/n", "property": "magnetic ground state among collinear orders", "method": {"name": "r²SCAN", "program": "dft", "known_error": "On metals with no moment on V to Ni or in an f shell in our tests, it told rightly whether a magnet has a net moment or is an antiferromagnet in 4 of 7, gave moments to 7 of 18 that have no magnetic order, and made weak magnets' moments several times too large. Its competing phases and elements may have used any of our builds. Put on one zero, their energies agreed within 0.13 meV per atom in nine of ten, but about one magnetic run in fifty ended in another state."}, "notes": ["The moments are spins alone, and a site's is that within a sphere whose radius is about 0.4 of its atom's shortest bond.", "A label such as Sc1 counts that element's sites, in the structure's order.", "The polarisation is averaged over about 0.1 eV."], "caution": "Some of these results are doubtful; see the notes after them.", "structure": {"origin_choice": 2, "cell": {"a": 11.06, "c": 5.64}, "sites": [["Sc", "8g", 0.034, 0.5834, 0.2279], ["Sc", "8g", 0.1114, 0.2106, 0.0313], ["Sc", "8g", 0.1344, 0.6651, 0.7147], ["Si", "8g", 0.0484, 0.2006, 0.5341]], "relaxed_in": "r²SCAN", "starting_structure": "a calculated one from the Alexandria database"}, "values": {"magnetic_order": "ferromagnetic", "kind_of_order_is_decided_in_this_method": false, "net_moment_μB_per_formula_unit": 1.25, "magnetisation_T": 0.17, "site_moments_μB": {"Sc1": 0.27, "Sc2": 0.09, "Sc3": 0.28}, "spin_polarisation_at_fermi_level_percent": 3, "list_of_orders": [{"order": "parallel spins", "energy_meV_per_magnetic_atom": 0}, {"order": "spins opposed in all of the Sc1–Sc1 pairs at 3.66 Å (0.3 μB on only half of the Sc)", "energy_meV_per_magnetic_atom": 0.5}, {"order": "spins opposed in none of the Sc3–Sc3 pairs at 3.17 Å and all at 5.30 Å (0.3 μB on only half of the Sc)", "energy_meV_per_magnetic_atom": 1.4}]}, "ground_state": {"method": "r²SCAN", "program": "dft", "energy_above_hull_meV_per_atom": 36}, "notes_on_the_results": {"notes": ["By their coarse meshes of k-points, the list's energies can be several meV off.", "The magnetic order is undecided, since the lowest states are too close to rank with confidence. One of them has opposed spins and no net moment, and the values are for another. DFT often gives a metal weak moments that the real one lacks, so this one's may not be real.", "No state is clearly lower than this one, of those found from 73 collinear starts. The list's distances and energies, per magnetic atom, are from rougher runs with fewer k-points, on the structure relaxed from parallel spins. With the two compared states relaxed and with the full k-points, the best other state lies 0.3 meV per magnetic atom lower. That is so slight that parallel spins are shown by convention. The list leaves out further states, from +1.5 up. The atoms that count as magnetic here are 2/3 of the Sc."]}}